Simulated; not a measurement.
{"film": "amorphous In–Ga oxide (In:Ga = 3:1)", "defect": "an oxygen vacancy", "method": "Plane-wave PAW DFT in VASP 6.6.1, with the potentials In_d, Ga_d_GW, Zn, O and H, at 450 eV, in a periodic amorphous cell of about 72 metal atoms, made self-consistent at the one k-point (¼, ¼, ¼). Each run begins with a rough one in PBEsol, which in a charged cell gives a BRMIX warning, as it starts from neutral atoms. Every run is a single point at a structure that r²SCAN relaxed in our DFT code, in a cell that a learned potential had quenched. A defect's structure is a minimum from a search about one site. It needn't be the lowest there, nor its charge the stable one. The cell has one defect for about 100 O, and a uniform background cancels any charge. Its O are matched to the perfect film's by the least movement, which also names any vacant site, and a distance from the defect is from the nearest of that site and its H. The O K edge is the absorption of X-rays by one O's 1s electron, in the dipole approximation, as the mean of three polarisations. The cell is made self-consistent, without spin, with a whole 1s electron or half of one taken from that O and from the cell, in the meta-GGA r²SCAN or LAK. With that density held, the empty levels are found at four special k-points. A line's energy is its level, plus the cost in total energy of the whole hole in the same functional, plus one constant for each method, which puts crystalline ZnO's highest peak at 537.6 eV, the median of seven published spectra, which span 1.1 eV. Lines are Gaussians, 1 eV wide at half height, and there are no vibrations or excitations of a second electron. Everything is for 528 to 548 eV. The edge is where the cross-section first reaches 0.25 Mb, the mean energy is weighted by it, and a peak is a maximum that stands out by 3% of the highest. An initial-state shift is the depth of r²SCAN's 1s level with no hole, less the mean in the perfect cell. For that, the levels of the half of the atoms that lie furthest from the defect are aligned with the perfect cell's. The O is the hydroxyl's, or at a vacancy the one within 4 Å whose level the vacancy changes most, up or down. It's compared with the O at the same site of the perfect film. A film's spectrum would be the mean over all its O. The initial-state shifts aren't corrected for the charged defect's periodic images or background. In, Ga and Zn count as bonded to O within 2.65, 2.35 and 2.5 Å, and to H within 2.45, 2.2 and 2.25, and H to O within 1.3.", "film's_making": "The film is modelled by 8 cubic, periodic and stoichiometric cells of 180 atoms, with no surface and no hydrogen of their own. A learned potential cooled each from a melt, at 10 K/ps from 1,900 to 700 K, at no pressure. r²SCAN relaxed the cells to zero pressure, though a cube keeps a shear stress of about 1 GPa, and aged them: it put a vacancy (neutral, and +2) or a proton at each O, or a hydride beside each metal atom, relaxed, undid that and relaxed again, and kept any form that was over 0.04 eV lower with no O–O or metal–metal bond. A wider search can still find lower ones. A sputtered or ALD film isn't made so, and its structure may differ.", "known_errors": "At three sites in r²SCAN with a whole hole, a 3×3×3 mesh in place of the four k-points changed the cross-section by 1% on average, and moved the edge and peaks by at most 0.1 eV, though a faint peak can come or go. No larger cell was tried, and no second code has repeated a spectrum.", "lab_check": "Six measured peaks of crystalline β-Ga₂O₃, In₂O₃ and Mg(OH)₂ were compared with our nearest ones. On the scale that we had fixed beforehand, from the highest peaks of ZnO and MgO, r²SCAN's with a whole hole were 1.0 eV off on average, or 30% of the peaks' spacing, which misses our bar of 15%. That matched different peaks of MgO, so after seeing the spectra we set the scale here on ZnO alone. On it the miss is 0.5 eV (15%) with a whole hole in either functional, which is no fresh test. Half a hole does as well on the oxides, but gives no separate first peak in the hydroxide. The heights weren't checked, and we found no measured spectrum of a film like these or of a defect.", "series": "O K edges: oxygen vacancies in amorphous In–Ga oxide (In:Ga = 3:1)", "cell": {"name": "cell 4, site 122", "atoms_with_no_defect": "In54 Ga18 O108", "side_Å": 13.26, "film's_density_g/cm³": 6.51}, "charge": "+2", "metals_about_the_vacant_site_in_the_perfect_film": "In2Ga", "atoms_within_4_Å_of_the_defect_or_described_below,_by_their_numbers_in_this_cell,_xyz_in_Å": "the vacant site: 0.00 0.00 0.00; O 82: 0.39 -0.41 -1.69; In 17: 0.92 1.67 -0.76; Ga 59: -1.35 -1.09 -1.65; O 174: -1.71 -1.78 0.00; In 40: 2.24 -1.47 -0.81; O 175: 2.85 0.40 -0.12; O 135: -1.01 2.47 -1.25; O 97: 1.63 2.23 1.17; In 31: -0.54 -2.63 1.48; O 161: 1.43 -2.73 0.54; O 127: -3.00 0.75 0.73; O 83: -0.29 1.16 2.98; O 144: -2.37 0.37 -2.22; In 18: -2.17 0.67 2.60; O 88: 0.60 -1.81 3.06; Ga 64: 0.41 2.75 2.43; O 128: 2.17 1.72 -2.46; O 75: -2.31 -1.37 2.66; Ga 68: 3.25 1.09 1.62; In 36: -2.93 2.46 -0.39; In 23: 1.35 0.02 -3.72; In 37: -3.63 -1.32 0.88", "about_this_form": ["The film doesn't go back once this defect is undone, so its changes include a lasting rearrangement."], "O": "atom 175", "is": "the most changed O within 4 Å", "neighbours_(and_how_many_O_each_metal_has)": "Ga at 1.91 Å (5 O), In at 2.09 Å (5 O), In at 2.35 Å (6 O), In at 2.40 Å (6 O)", "from_the_defect_Å": 2.88, "in_the_perfect_film": "Ga at 1.86 Å (5 O), In at 2.07 Å (5 O), In at 2.17 Å (6 O)", "moved_from_there_Å": 0.27, "initial-state_shift_in_r²SCAN_eV": 0.2, "of_which_the_change_from_the_perfect_film_eV": 0.67, "absorption_in_the_perfect_film": {"cross-section_in_Mb_at_every_0.5_eV_from_528_eV": {"r²SCAN, whole hole": "0.00 0.00 0.00 0.00 0.01 0.04 0.11 0.21 0.35 0.48 0.61 0.79 0.90 0.85 0.86 0.90 0.77 0.64 0.57 0.61 0.69 0.69 0.60 0.52 0.48 0.49 0.53 0.57 0.55 0.47 0.43 0.41 0.40 0.41 0.42 0.40 0.39 0.38 0.38 0.36 0.34", "r²SCAN, half a hole": "0.00 0.00 0.00 0.01 0.03 0.07 0.14 0.25 0.36 0.44 0.56 0.70 0.80 0.83 0.94 1.01 0.93 0.79 0.73 0.79 0.84 0.81 0.75 0.66 0.60 0.60 0.64 0.67 0.63 0.57 0.52 0.50 0.50 0.50 0.49 0.49 0.47 0.46 0.44 0.40 0.37", "LAK, whole hole": "0.00 0.00 0.00 0.00 0.02 0.05 0.12 0.22 0.36 0.48 0.61 0.79 0.86 0.82 0.88 0.87 0.71 0.60 0.55 0.59 0.66 0.67 0.59 0.50 0.45 0.46 0.50 0.55 0.55 0.48 0.43 0.41 0.39 0.39 0.40 0.39 0.39 0.38 0.37 0.35 0.33"}, "peaks_in_eV_(and_Mb)": {"r²SCAN, whole hole": "534.0 (0.90), 535.3 (0.91), 538.2 (0.70), 541.6 (0.57)", "r²SCAN, half a hole": "535.5 (1.01), 538.0 (0.84), 541.5 (0.67)", "LAK, whole hole": "533.9 (0.86), 535.2 (0.91), 538.3 (0.68), 541.7 (0.56)"}, "edge_eV": {"r²SCAN, whole hole": 531.65, "r²SCAN, half a hole": 531.51, "LAK, whole hole": 531.61}, "mean_energy_eV": {"r²SCAN, whole hole": 538.75, "r²SCAN, half a hole": 538.98, "LAK, whole hole": 538.71}}, "absorption_with_the_defect": {"cross-section_in_Mb_at_every_0.5_eV_from_528_eV": {"r²SCAN, whole hole": "0.00 0.00 0.00 0.00 0.00 0.02 0.07 0.17 0.37 0.61 0.82 0.91 0.88 0.85 0.91 0.90 0.77 0.67 0.62 0.60 0.64 0.67 0.65 0.60 0.51 0.43 0.44 0.51 0.54 0.49 0.39 0.31 0.30 0.34 0.35 0.32 0.29 0.29 0.30 0.31 0.35", "r²SCAN, half a hole": "0.00 0.00 0.00 0.00 0.02 0.05 0.12 0.24 0.42 0.60 0.73 0.82 0.87 0.84 0.94 1.07 0.99 0.87 0.79 0.76 0.80 0.83 0.82 0.73 0.60 0.55 0.58 0.65 0.67 0.60 0.46 0.38 0.40 0.43 0.39 0.35 0.34 0.34 0.34 0.37 0.40", "LAK, whole hole": "0.00 0.00 0.00 0.00 0.01 0.03 0.08 0.19 0.40 0.64 0.82 0.89 0.83 0.81 0.90 0.86 0.73 0.64 0.59 0.57 0.60 0.64 0.63 0.59 0.49 0.42 0.42 0.47 0.52 0.50 0.41 0.32 0.30 0.33 0.35 0.31 0.27 0.27 0.28 0.30 0.34"}, "peaks_in_eV_(and_Mb)": {"r²SCAN, whole hole": "533.5 (0.91), 535.2 (0.93), 538.5 (0.67), 541.9 (0.54), 544.9 (0.35)", "r²SCAN, half a hole": "535.5 (1.07), 538.6 (0.83), 541.8 (0.68), 544.4 (0.43)", "LAK, whole hole": "533.4 (0.89), 535.1 (0.91), 538.6 (0.64), 542.1 (0.52), 544.9 (0.35)"}, "edge_eV": {"r²SCAN, whole hole": 531.74, "r²SCAN, half a hole": 531.53, "LAK, whole hole": 531.66}, "mean_energy_eV": {"r²SCAN, whole hole": 538.32, "r²SCAN, half a hole": 538.53, "LAK, whole hole": 538.27}}, "change_from_the_perfect_film_eV": {"edge": {"r²SCAN, whole hole": 0.09, "r²SCAN, half a hole": 0.02, "LAK, whole hole": 0.05}, "mean energy": {"r²SCAN, whole hole": -0.43, "r²SCAN, half a hole": -0.45, "LAK, whole hole": -0.44}}, "run_times": ["r²SCAN ground state, with core levels and field gradients, in VASP, 2 runs (179 to 180 atoms): 552 to 880 s each on 16 vCPUs (AMD EPYC).", "r²SCAN single point with a core hole, and its absorption at that density, in VASP, 2 runs (179 to 180 atoms): 2,553 to 3,055 s each on 16 vCPUs (AMD EPYC, Intel Xeon).", "r²SCAN single point with half a core hole, and its absorption at that density, in VASP, 2 runs (179 to 180 atoms): 1,048 to 3,415 s each on 16 vCPUs (AMD EPYC).", "LAK single point with a core hole, and its absorption at that density, in VASP, 2 runs (179 to 180 atoms): 2,490 to 3,139 s each on 16 vCPUs (AMD EPYC, Intel Xeon).", "LAK ground state, with core levels and field gradients, in VASP, 2 runs (179 to 180 atoms): 511 to 952 s each on 16 vCPUs (AMD EPYC)."]}